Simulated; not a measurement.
{"formula": "C14H11Cl2N", "space_group": "P2_1", "property": "Bader charges", "method": {"name": "r²SCAN+rVV10, with Bader's analysis of the density", "program": "our DFT code", "known_error": "In our tests on over 100 crystals, our DFT code's and VASP's mean charges of an element differed by 0.01 e in the median, and by about 0.3 e at most, in perchlorates, where our DFT code's match a calculation with all the electrons."}, "notes": ["Sites are numbered by element in the order of the structure's list, and are given only where an element's atoms differ by 0.05 e or more.", "A Bader charge is not an oxidation state: in a salt it's usually smaller, and in an alloy it also counts how the atoms share the space.", "Our own script averages the atoms' charges, and gives any maximum of the density on a bond between two like atoms of a non-metal or metalloid to those atoms.", "The remaining notes are on the crystal's structure and ground state.", "In a crystal of molecules, the gap in r²SCAN+rVV10 was typically 35 to 45% narrower than by G₀W₀ in our tests."], "structure": {"cell": {"a": 9.984, "b": 4.656, "c": 12.555, "beta": 97.47}, "sites": [["C", "2a", 0.0137, 0, 0.248], ["C", "2a", 0.0864, 0.7108, 0.7951], ["C", "2a", 0.1006, 0.7975, 0.903], ["C", "2a", 0.1784, 0.6556, 0.2377], ["C", "2a", 0.1751, 0.5367, 0.3401], ["C", "2a", 0.1717, 0.8425, 0.7292], ["C", "2a", 0.1946, 1.0008, 0.9435], ["C", "2a", 0.2722, 0.3407, 0.3823], ["C", "2a", 0.279, 0.5611, 0.1785], ["C", "2a", 0.2693, 0.0416, 0.768], ["C", "2a", 0.2798, 0.1174, 0.8756], ["C", "2a", 0.3759, 0.3649, 0.2213], ["C", "2a", 0.3754, 0.2529, 0.3243], ["C", "2a", 0.4798, 0.0407, 0.3704], ["H", "2a", 0.0247, 0.9735, 0.3351], ["H", "2a", 0.0348, 0.7022, 0.9556], ["H", "2a", 0.0937, 0.59, 0.3859], ["H", "2a", 0.202, 0.0663, 0.0269], ["H", "2a", 0.267, 0.2507, 0.4615], ["H", "2a", 0.2816, 0.6462, 0.0985], ["H", "2a", 0.3357, 0.1336, 0.7156], ["H", "2a", 0.4537, 0.2977, 0.1738], ["H", "2a", 0.4383, 0.8228, 0.3665], ["H", "2a", 0.4335, 0.5435, 0.6742], ["H", "2a", 0.5157, 0.0873, 0.4546], ["N", "2a", 0.0856, 0.8575, 0.189], ["Cl", "2a", 0.1608, 0.7593, 0.593], ["Cl", "2a", 0.4024, 0.3632, 0.9253]], "relaxed_in": "r²SCAN+rVV10", "starting_structure": "a measured one from the Crystallography Open Database"}, "values": {"mean_charges_e": {"C": 0.08, "H": 0.06, "N": -1.28, "Cl": -0.24}, "charges_of_unlike_sites_e": {"C1": 0.73, "C2": 0.03, "C3": 0.0, "C4": 0.41, "C5": -0.06, "C6": 0.03, "C7": 0.02, "C8": -0.04, "C9": -0.04, "C10": 0.06, "C11": 0.05, "C12": -0.04, "C13": -0.01, "C14": -0.02, "H1": 0.06, "H2": 0.1, "H3": 0.04, "H4": 0.11, "H5": 0.05, "H6": 0.07, "H7": 0.1, "H8": 0.05, "H9": 0.04, "H10": 0.01, "H11": 0.02}, "mean_basin_volumes_Å3": {"C": 10.1, "H": 6.4, "N": 15.2, "Cl": 29.9}}, "ground_state": {"method": "r²SCAN+rVV10", "program": "our DFT code", "energy_above_hull_meV_per_atom": 238, "magnetic_order": "none"}, "notes_on_the_results": {"notes": ["The remaining notes are on the crystal's structure and ground state.", "Its volume ends 7% smaller than in the measured structure from which it began. The calculation leaves out thermal and zero-point expansion."]}, "run_times": {"this_property": ["Our DFT code, r²SCAN+rVV10 single point with Bader charges (56 atoms, 72 k-points): 32 s on 16 vCPUs (AMD EPYC)."]}}